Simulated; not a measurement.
{"material": "amorphous SiO₂/largely crystalline HfO₂ with an oxide layer of 75% Mo and 25% Ta", "family": "dipole layers between amorphous silica and largely crystalline hafnia", "design": {"dopant": "Ta", "codopant": "Mo", "share": 75}, "added_cations_1e14_per_cm2": {"Mo": 5.44, "Ta": 1.81}, "method": "Learned potentials made this structure. NEP89 quenched the two films, and PET-MAD relaxed them, and then, with every mass set to 25 u, melted the middle of the stack at 5000 K, held it at 3200 K for 4.5 ps, cooled it to 1400 K in 9 ps and then to 100 K, and relaxed it. r²SCAN at 500 eV (PAW, Γ point, dipole correction) then relaxed it for up to 12 steps, towards 0.12 eV/Å. Atoms tagged 0 stayed where the potentials put them, and those tagged 2 moved as one body. The undoped stacks' and crystalline oxides' values were calculated beforehand in the DFT code, with the same PAW files. A threshold shift is the vacuum step of a blank, which is the same stack with a layer of HfO₂, less this stack's.", "check_against_measurements": "This method missed its check: for six elements, differences between mean shifts were 0.32 V off, where 0.25 was allowed and predicting no change gives 0.44. That supports a large change's direction, and not its size. The other quantities are unchecked. No measured shift was compared for Mo.", "limits": "There is no silicon channel, gate metal or fixed charge, and the layer was put at the interface by hand. The potentials have no explicit long-range electrostatics. PET-MAD's energies favour large dipoles more than r²SCAN's do, so it probably exaggerates differences between layers. The slab's free faces can set its gap. The melt's height is fixed by an assumed volume for each oxide, which the added thickness mostly repeats.", "note": "This is one small glass. Its step scatters from glass to glass by 0.6 to 1.2 V, depending on the layer, so only the mean of many is a prediction. A state's shares are as the DFT code divides it among the atoms, and another division would give other shares.", "zero_of_the_shifts": "The blank only adds HfO₂ to HfO₂, which should shift nothing, yet its vacuum step lies 0.26 ± 0.05 V from that of the stack with no layer, for an unknown cause. So the zero of these shifts is unsure by about that much, and those from the blank were mostly more negative than the measured ones.", "threshold_shift_of_all_cells_V": {"mean": -0.42, "standard_error": 0.08, "cells": 127, "mean_from_the_stack_with_no_layer": -0.156}, "r2SCAN": {"vacuum_step_hafnia_less_silica_eV": -1.755, "slab_gap_eV": 2.368, "highest_filled_state_shares": {"Si": 0.0, "O": 0.97, "Hf": 0.01, "Ta": 0.0, "Mo": 0.02}, "lowest_empty_state_shares": {"Si": 0.0, "O": 0.34, "Hf": 0.02, "Ta": 0.01, "Mo": 0.63}, "threshold_shift_V": -0.337, "largest_force_left_eV_per_angstrom": 0.071, "dopants": {"Mo": {"effective_coordination_number": 3.89, "oxygen_bond_angstrom": 1.778, "share_of_its_oxygens_on_Si": 0.17, "share_of_its_oxygens_on_Hf": 0.46}, "Ta": {"effective_coordination_number": 6.0, "oxygen_bond_angstrom": 1.992, "share_of_its_oxygens_on_Si": 0.15, "share_of_its_oxygens_on_Hf": 0.77}}, "Si_O_Si_bridges": 45, "oxygens_on_one_Si": 6, "O_O_bonds": 0}, "structure_from_the_learned_potentials": {"cell_angstrom": [10.5, 10.5, 31.0], "elements": "Si O Si Si Si O O O O Si O O Si O O O O O Si O O Si O O Si Si O Si O Si O O O O Si O O Si O Si O O O Si Si O Si Si Si O Si O O O Si O O O O O O O O Si O O O O O Si O O O Hf Hf Hf Hf Hf Hf O Hf O Hf O O O O O Hf Hf O O O O Hf O O O Hf O O O O O Hf O O O O Hf Hf Hf Hf O O O O O O O O Hf O Hf O O O Hf O O O O Hf O O O O Hf O Hf O O Hf O Ta O O O O O O O O Ta O Mo O Mo O O O O O O O Mo O O O Mo Mo O O Mo O", "tags": "1111011000111011111000110010011000100100011110010011110001100100001101111212212111112121222112222111121212112122121122111121122111221122222212221111111111111111111111111111111", "positions_angstrom": [[9.416, 8.888, 11.967], [8.69, 10.323, 12.084], [5.57, 8.583, 11.298], [2.293, 7.286, 9.691], [8.864, 7.868, 6.562], [10.169, 2.034, 11.978], [1.574, 6.018, 10.411], [5.533, 2.681, 6.9], [7.373, 4.471, 6.26], [2.384, 2.802, 9.115], [2.894, 9.092, 13.47], [9.276, 3.984, 10.525], [4.952, 5.427, 11.753], [10.433, 10.126, 8.79], [4.773, 9.888, 10.664], [8.69, 1.261, 9.948], [9.243, 8.189, 10.502], [3.201, 1.588, 9.874], [8.017, 7.552, 9.634], [9.747, 3.645, 5.611], [7.304, 3.575, 8.704], [9.928, 2.061, 5.991], [5.02, 7.075, 11.795], [0.463, 9.119, 12.33], [4.35, 5.27, 9.02], [6.373, 3.944, 7.41], [2.497, 8.392, 10.872], [0.784, 9.171, 7.778], [3.167, 4.187, 8.9], [1.884, 5.543, 11.958], [0.827, 4.369, 12.254], [6.188, 0.344, 5.881], [8.029, 0.079, 7.726], [1.421, 7.861, 8.464], [0.111, 3.379, 11.202], [2.064, 2.247, 7.652], [4.922, 0.519, 8.234], [6.047, 2.673, 12.033], [10.311, 8.581, 6.641], [8.949, 4.845, 6.392], [3.718, 6.763, 9.099], [1.682, 6.858, 12.863], [6.163, 9.07, 12.742], [8.498, 4.566, 9.256], [4.648, 0.829, 9.851], [1.906, 10.106, 7.095], [2.13, 1.106, 6.519], [8.767, 1.335, 11.566], [5.07, 1.144, 6.733], [5.334, 5.141, 7.751], [5.214, 1.708, 14.772], [5.391, 6.984, 18.109], [5.576, 1.956, 10.629], [7.908, 5.961, 9.82], [7.746, 10.481, 6.12], [3.649, 1.097, 5.935], [9.071, 6.394, 5.887], [5.301, 5.02, 10.242], [5.925, 4.283, 12.402], [9.815, 1.931, 7.62], [0.899, 1.515, 5.52], [5.158, 2.038, 13.22], [9.45, 4.824, 7.949], [9.256, 0.728, 8.559], [8.181, 7.773, 8.047], [7.981, 8.925, 5.681], [3.415, 5.028, 12.087], [7.59, 2.228, 12.201], [8.751, 1.072, 5.403], [1.901, 8.398, 12.401], [6.674, 8.267, 10.163], [1.071, 3.04, 9.968], [1.641, 8.914, 21.418], [7.021, 9.057, 25.167], [5.336, 2.259, 20.329], [8.771, 6.473, 24.068], [5.268, 1.221, 24.066], [1.81, 2.19, 20.282], [5.269, 6.47, 24.07], [5.302, 6.264, 21.899], [3.497, 4.801, 21.486], [8.886, 8.998, 21.205], [2.757, 10.12, 18.155], [5.108, 2.238, 18.18], [1.768, 10.352, 25.537], [2.342, 10.211, 16.183], [0.024, 5.064, 23.589], [1.797, 6.226, 21.915], [0.02, 9.06, 25.168], [1.769, 6.471, 24.073], [0.016, 10.314, 23.584], [0.029, 1.063, 20.016], [7.677, 9.001, 15.446], [3.518, 10.309, 23.582], [0.02, 3.807, 25.17], [7.021, 2.334, 23.778], [1.767, 2.658, 25.594], [1.687, 3.685, 21.653], [7.115, 9.887, 21.348], [3.353, 0.721, 19.894], [8.744, 6.075, 22.003], [8.771, 7.908, 25.595], [8.648, 7.945, 13.035], [5.269, 10.35, 25.539], [8.655, 2.117, 20.144], [0.021, 7.59, 23.778], [6.708, 6.009, 19.902], [6.32, 4.518, 17.04], [8.768, 10.35, 25.543], [3.514, 9.985, 21.508], [8.771, 1.222, 24.068], [3.52, 9.057, 25.166], [1.851, 7.422, 19.953], [1.769, 7.911, 25.597], [5.131, 0.923, 21.882], [0.122, 6.247, 19.948], [7.022, 10.307, 23.582], [3.519, 7.583, 23.781], [5.296, 8.825, 21.713], [8.747, 0.955, 21.924], [0.455, 4.372, 16.756], [6.289, 8.7, 17.131], [0.019, 2.342, 23.775], [10.459, 10.12, 21.493], [5.286, 3.723, 21.762], [7.021, 7.584, 23.779], [8.767, 5.1, 25.54], [10.498, 5.009, 21.546], [2.352, 4.944, 14.84], [7.008, 0.9, 20.044], [5.27, 2.658, 25.592], [3.516, 5.057, 23.586], [7.131, 4.81, 21.505], [8.96, 3.633, 21.445], [7.017, 5.058, 23.584], [3.519, 2.334, 23.779], [5.268, 5.099, 25.542], [3.518, 3.806, 25.17], [8.771, 2.658, 25.596], [1.767, 1.223, 24.064], [8.76, 5.153, 18.321], [5.27, 7.909, 25.593], [7.02, 3.806, 25.168], [1.769, 5.101, 25.549], [3.618, 9.208, 15.252], [3.575, 6.207, 20.011], [8.657, 2.325, 18.009], [7.667, 7.056, 17.013], [9.296, 0.92, 15.704], [4.46, 9.504, 17.346], [0.338, 3.659, 19.499], [7.292, 10.474, 17.465], [6.996, 3.394, 19.974], [5.232, 7.458, 20.253], [5.353, 8.212, 15.34], [3.677, 2.886, 17.355], [1.342, 8.931, 18.727], [6.871, 5.814, 17.966], [2.275, 1.873, 17.977], [0.25, 6.667, 15.26], [3.388, 4.549, 17.489], [6.874, 6.409, 14.278], [4.811, 0.188, 14.91], [4.079, 2.592, 15.596], [3.536, 3.32, 19.978], [1.698, 6.09, 15.906], [6.663, 2.026, 15.481], [1.838, 0.956, 21.937], [1.404, 6.277, 17.965], [0.03, 5.004, 18.319], [7.083, 8.064, 14.068], [2.847, 7.52, 15.878], [6.528, 8.72, 19.555], [7.991, 1.375, 16.646], [3.672, 8.655, 19.818]]}, "structure_after_r2SCAN": {"cell_angstrom": [10.5, 10.5, 31.0], "elements": "Si O Si Si Si O O O O Si O O Si O O O O O Si O O Si O O Si Si O Si O Si O O O O Si O O Si O Si O O O Si Si O Si Si Si O Si O O O Si O O O O O O O O Si O O O O O Si O O O Hf Hf Hf Hf Hf Hf O Hf O Hf O O O O O Hf Hf O O O O Hf O O O Hf O O O O O Hf O O O O Hf Hf Hf Hf O O O O O O O O Hf O Hf O O O Hf O O O O Hf O O O O Hf O Hf O O Hf O Ta O O O O O O O O Ta O Mo O Mo O O O O O O O Mo O O O Mo Mo O O Mo O", "tags": "1111011000111011111000110010011000100100011110010011110001100100001101111212212111112121222112222111121212112122121122111121122111221122222212221111111111111111111111111111111", "positions_angstrom": [[9.359, 8.853, 11.972], [8.64, 10.288, 12.094], [5.526, 8.544, 11.295], [2.282, 7.264, 9.684], [8.864, 7.868, 6.562], [10.132, 1.999, 11.98], [1.567, 5.99, 10.398], [5.533, 2.681, 6.9], [7.373, 4.471, 6.26], [2.384, 2.802, 9.115], [2.82, 9.034, 13.471], [9.267, 3.956, 10.514], [4.916, 5.373, 11.769], [10.433, 10.126, 8.79], [4.731, 9.845, 10.645], [8.673, 1.238, 9.954], [9.221, 8.167, 10.502], [3.196, 1.581, 9.871], [7.996, 7.537, 9.626], [9.747, 3.645, 5.611], [7.304, 3.575, 8.704], [9.928, 2.061, 5.991], [4.983, 7.026, 11.784], [0.398, 9.066, 12.364], [4.35, 5.27, 9.02], [6.373, 3.944, 7.41], [2.451, 8.353, 10.888], [0.784, 9.171, 7.778], [3.167, 4.187, 8.9], [1.847, 5.503, 11.945], [0.798, 4.33, 12.243], [6.188, 0.344, 5.881], [8.029, 0.079, 7.726], [1.421, 7.861, 8.464], [0.088, 3.334, 11.196], [2.064, 2.247, 7.652], [4.922, 0.519, 8.234], [5.997, 2.596, 12.074], [10.311, 8.581, 6.641], [8.949, 4.845, 6.392], [3.718, 6.763, 9.099], [1.619, 6.803, 12.868], [6.09, 9.02, 12.76], [8.497, 4.558, 9.252], [4.628, 0.8, 9.847], [1.906, 10.106, 7.095], [2.13, 1.106, 6.519], [8.728, 1.303, 11.573], [5.07, 1.144, 6.733], [5.334, 5.141, 7.751], [5.022, 1.588, 14.793], [5.04, 6.76, 18.179], [5.56, 1.898, 10.653], [7.897, 5.947, 9.822], [7.746, 10.481, 6.12], [3.649, 1.097, 5.935], [9.071, 6.394, 5.887], [5.274, 4.983, 10.257], [5.854, 4.204, 12.426], [9.815, 1.931, 7.62], [0.899, 1.515, 5.52], [5.092, 1.932, 13.241], [9.45, 4.824, 7.949], [9.256, 0.728, 8.559], [8.181, 7.773, 8.047], [7.981, 8.925, 5.681], [3.376, 4.996, 12.116], [7.547, 2.176, 12.233], [8.751, 1.072, 5.403], [1.833, 8.344, 12.403], [6.654, 8.238, 10.181], [1.07, 3.006, 9.978], [1.198, 8.678, 21.392], [6.59, 8.776, 25.26], [4.888, 1.992, 20.435], [8.34, 6.192, 24.161], [4.837, 0.94, 24.158], [1.391, 1.95, 20.332], [4.838, 6.189, 24.162], [4.86, 6.01, 22.001], [3.066, 4.559, 21.569], [8.49, 8.754, 21.326], [2.478, 9.909, 18.164], [4.69, 1.959, 18.259], [1.337, 10.071, 25.629], [2.161, 10.106, 16.189], [-0.407, 4.783, 23.681], [1.38, 5.975, 22.01], [-0.411, 8.778, 25.26], [1.338, 6.19, 24.165], [-0.415, 10.032, 23.676], [-0.396, 0.83, 20.103], [7.518, 8.742, 15.523], [3.086, 10.028, 23.674], [-0.411, 3.526, 25.262], [6.59, 2.053, 23.87], [1.336, 2.377, 25.686], [1.206, 3.443, 21.691], [6.7, 9.608, 21.456], [2.944, 0.477, 19.969], [8.312, 5.816, 22.085], [8.34, 7.627, 25.687], [8.574, 7.894, 13.024], [4.838, 10.068, 25.631], [8.208, 1.825, 20.219], [-0.41, 7.309, 23.87], [6.219, 5.694, 20.001], [5.926, 4.27, 17.144], [8.336, 10.069, 25.635], [3.084, 9.735, 21.584], [8.34, 0.941, 24.16], [3.089, 8.776, 25.259], [1.473, 7.205, 19.922], [1.338, 7.63, 25.689], [4.687, 0.658, 21.982], [-0.245, 6.031, 19.976], [6.59, 10.026, 23.675], [3.088, 7.302, 23.873], [4.854, 8.566, 21.837], [8.312, 0.709, 22.021], [-0.217, 4.366, 16.699], [6.005, 8.404, 17.136], [-0.412, 2.06, 23.867], [10.044, 9.894, 21.588], [4.874, 3.469, 21.865], [6.59, 7.303, 23.871], [8.336, 4.818, 25.632], [10.087, 4.824, 21.626], [1.873, 4.79, 15.018], [6.568, 0.603, 20.139], [4.839, 2.376, 25.684], [3.085, 4.776, 23.679], [6.719, 4.52, 21.586], [8.612, 3.404, 21.414], [6.586, 4.777, 23.676], [3.088, 2.053, 23.871], [4.836, 4.818, 25.634], [3.087, 3.525, 25.262], [8.34, 2.377, 25.688], [1.336, 0.942, 24.156], [8.302, 4.875, 18.589], [4.839, 7.628, 25.685], [6.589, 3.524, 25.26], [1.338, 4.82, 25.641], [3.447, 9.082, 15.284], [3.158, 5.962, 20.081], [8.28, 2.062, 18.12], [7.346, 6.764, 17.103], [9.021, 0.656, 15.85], [4.179, 9.224, 17.383], [0.092, 3.423, 19.363], [6.895, 10.228, 17.49], [6.562, 3.091, 20.086], [4.833, 7.211, 20.365], [5.154, 8.032, 15.345], [3.336, 2.624, 17.333], [1.06, 8.7, 18.652], [6.498, 5.555, 18.074], [1.94, 1.627, 17.989], [-0.119, 6.687, 15.206], [3.048, 4.254, 17.617], [6.721, 6.307, 14.193], [4.658, 0.058, 14.966], [3.843, 2.445, 15.57], [3.123, 3.06, 20.138], [1.274, 6.082, 15.939], [6.452, 1.9, 15.551], [1.424, 0.705, 22.02], [1.018, 6.075, 17.946], [-0.408, 4.807, 18.349], [7.011, 7.952, 14.04], [2.536, 7.408, 15.828], [6.204, 8.404, 19.743], [7.675, 1.124, 16.728], [3.309, 8.426, 19.885]]}, "run_times": ["melt and quench of 2 cells with the learned potential PET-MAD, 64 runs (175 atoms): 2,414 to 6,155 s each on 4 vCPUs (AMD EPYC, Intel Xeon).", "r²SCAN relaxation, 128 runs (175 atoms): 132 to 1,248 s each on 16 vCPUs (AMD EPYC, Intel Xeon).", "HSE06 single point, 4 runs (175 atoms): 655 to 1,782 s each on 16 vCPUs (AMD EPYC, Intel Xeon)."]}